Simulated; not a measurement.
{"formula": "Ca2AlGe", "space_group": "Amm2", "property": "Bader charges", "method": {"name": "r²SCAN, with Bader's analysis of the density", "program": "our DFT code", "known_error": "In our tests on over 100 crystals, our DFT code's and VASP's mean charges of an element differed by 0.01 e in the median, and by about 0.3 e at most, in perchlorates, where our DFT code's match a calculation with all the electrons."}, "notes": ["A Bader charge is not an oxidation state: in a salt it's usually smaller, and in an alloy it also counts how the atoms share the space.", "Our own script averages the atoms' charges, and gives any maximum of the density on a bond between two like atoms of a non-metal or metalloid to those atoms.", "Electrons between the atoms, as in an electride, count as an atom's unless the density has a maximum there."], "structure": {"cell": {"a": 4.161, "b": 4.514, "c": 11.213}, "sites": [["Ca", "2a", 0, 0, 0], ["Ca", "2b", 0.5, 0, 0.2826], ["Al", "2a", 0, 0, 0.7033], ["Ge", "2b", 0.5, 0, 0.5677]], "relaxed_in": "r²SCAN", "starting_structure": "a calculated one from the Open Quantum Materials Database"}, "values": {"mean_charges_e": {"Ca": 1.35, "Al": -0.36, "Ge": -2.34}, "mean_basin_volumes_Å3": {"Ca": 16.0, "Al": 31.3, "Ge": 42.1}}, "ground_state": {"method": "r²SCAN", "program": "our DFT code", "energy_above_hull_meV_per_atom": 32, "magnetic_order": "none"}, "run_times": {"this_property": ["Our DFT code, r²SCAN single point with Bader charges (4 atoms, 2,048 k-points): 33 s on 4 vCPUs (AMD EPYC)."]}}